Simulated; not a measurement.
{"formula": "Sr2Ga3Al4Ge", "space_group": "P-4m2", "property": "optical response and colour of a metal", "method": {"name": "r²SCAN", "program": "dft", "known_error": "In our tests on 21 metals, its reflectance near 633 nm missed the measured one by 4 percentage points in the median, but by 19 to 28 in copper, TiN and AuAl₂, and in an earlier test by 38 in VN."}, "notes": ["The spectrum is that of independent particles, without local fields or spin–orbit coupling. The free electrons' damping isn't calculated, but taken as 0.1 eV. The transitions between bands are smeared by 0.1 eV, and their lifetimes, which would smooth peaks and dips, are left out.", "A reflectance is a flat surface's at normal incidence, and the colour is that of its mirror reflection in daylight. They and ε are means over polarisations. The film is free-standing and has that mean ε, and the sunlight is AM1.5G. The sphere is far smaller than the wavelength, and a value for a range is a mean over photon energy. The dip is the lowest clear local minimum from 390 to 750 nm, and its place is only rough.", "The lowest plasmon is taken as the first energy at which ε₁ rises through zero with an ε₂ under 2, or under 5 if that zero is sharp. The strongest peak of energy loss can lie far higher. Over 8 eV ε₁ often grazes zero, so the plasmon can be many eV wide, and another zero could have counted. Its energy hasn't been tested against measurement."], "values": {"unscreened_plasma_energy_of_free_electrons_eV": 4.97, "least_unscreened_plasma_energy_over_polarisations_eV": 1.68, "polarisation_of_plasmon_and_onset": "across c", "lowest_plasmon_eV": 13.15, "interband_onset_eV": null, "reflectance_percent": {"450 nm": 61, "550 nm": 58, "633 nm": 55, "650 nm": 55}, "permittivity_at_633_nm": {"ε1": 8.1, "ε2": 27}, "dip_in_reflectance": {"wavelength_nm": 740, "reflectance_percent": 53}, "interband_ε2": {"0.5 eV": 30, "0.75 eV": 23, "1 eV": 19, "1.25 eV": 17, "1.5 eV": 19, "2 eV": 27, "3 eV": 21, "5 eV": 5.0}, "colour_CIELAB": {"L*": 81, "a*": 0, "b*": -3, "C*": 3}, "sunlight_absorbed_by_an_opaque_piece_percent": 39, "daylight_through_a_10_nm_film_percent": 15, "width_of_hyperbolic_range_eV": 0.42, "absorption_of_a_small_sphere_in_water_um2_per_um3": {"400 to 700 nm": 10, "700 to 1350 nm": 4.8}, "mean_interband_ε2_from_800_to_2500_nm": 21}, "structure": {"cell": {"a": 4.48, "c": 10.654}, "sites": [["Sr", "2g", 0, 0.5, 0.2463], ["Ga", "1a", 0, 0, 0], ["Ga", "2g", 0, 0.5, 0.6338], ["Al", "1c", 0.5, 0.5, 0.5], ["Al", "1d", 0, 0, 0.5], ["Al", "2g", 0, 0.5, 0.8727], ["Ge", "1b", 0.5, 0.5, 0]], "relaxed_in": "r²SCAN", "starting_structure": "a calculated one from the Alexandria database"}, "ground_state": {"method": "r²SCAN", "program": "dft", "energy_above_hull_meV_per_atom": 62, "magnetic_order": "none"}, "notes_on_the_results": {"notes": ["The free electrons' plasma energy is 4.97 eV (6.0 across c and 1.7 along c). The plasmon is given for light polarised across c, where the crystal conducts best. That polarisation's ε₁ first rises through zero at 1.64 eV, but with an ε₂ of 19 that is too damped to count as a plasmon. The lowest zero that is sharp, or has little loss, is the plasmon at 13.15 eV.", "Up to 8 eV, the mean ε₂ of the transitions between bands has a local peak of 29 at 2.2 eV. For light polarised across c, the ε₂ of the transitions between bands is already over 1 at 0.3 eV, the lowest energy that is looked at, so no onset is given. A clear window, in which it stays under 1 just above the plasmon, is looked for only where the plasmon lies under 5 eV.", "At 633 nm, depending on the polarisation, it reflects 54% across c and 58% along c, a contrast of 4 points.", "The absorption of a small sphere of it in water has no strong, clear peak between 0.5 and 5 eV, but rises to 78 μm² per μm³ by 5 eV. The sphere's plasmon needs ε₁ near −3.5 and a small ε₂.", "From 0.56 eV to 0.98 eV the crystal is hyperbolic: ε₁ is negative for one polarisation and positive for another, and in both larger in size than ε₂. The loss matters least at 0.66 eV, where ε is −72 + 47i across c and 17 + 11i along c. Its lower end is set by the positive ε₁, and just beyond it ε is 12 + 13i along c. Its upper end is set by the negative ε₁, and just beyond it ε is −26 + 27i across c."]}, "run_times": {"this_property": ["r²SCAN single point with independent-particle optics (10 atoms, 294 k-points, 147-point k-mesh for the optics, 115 bands, k·p interpolation between the k-points): 62 s on 4 vCPUs (AMD EPYC)."]}}